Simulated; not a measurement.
{"formula": "Y2Ag3Zn", "space_group": "Fmmm", "property": "electric field gradients and quadrupole couplings", "method": {"name": "r²SCAN", "program": "dft", "known_error": "In our tests on 74 crystals, 83 quadrupole couplings of various elements lay typically 10% from the measured ones, and within 25% four times in five, though small ones can be far off."}, "notes": ["The gradients are for atoms at rest. Vzz is the tensor's principal value of largest size. A coupling is the size of eQVzz/h, for the isotope's tabulated quadrupole moment Q (Stone, IAEA, INDC(NDS)-0833, 2021). A site's number counts its element's sites in the structure's order."], "caution": "Some of these results are doubtful; see the notes after them.", "values": {"sites": {"Y1": {"Vzz_1e21_V_per_m2": 0.64, "asymmetry": 0.94}, "Y2": {"Vzz_1e21_V_per_m2": null}, "Ag1": {"Vzz_1e21_V_per_m2": 12.2, "asymmetry": 0.11}, "Ag2": {"Vzz_1e21_V_per_m2": 13.2, "asymmetry": 0.15}, "Zn": {"Vzz_1e21_V_per_m2": 8.96, "asymmetry": 0.06, "Vzz_axis": "along a", "isotope": "67Zn", "quadrupole_coupling_size_MHz": 26.4, "highest_NQR_line_MHz": 7.93}}}, "structure": {"cell": {"a": 6.883, "b": 9.296, "c": 16.083}, "sites": [["Y", "8f", 0.25, 0.25, 0.25], ["Y", "8g", 0.2479, 0, 0], ["Ag", "8i", 0, 0, 0.1702], ["Ag", "16m", 0, 0.2432, 0.4147], ["Zn", "8i", 0, 0, 0.3331]], "relaxed_in": "r²SCAN", "starting_structure": "a guess, made by putting other elements into a known structure and scaling its cell"}, "ground_state": {"method": "r²SCAN", "program": "dft", "energy_above_hull_meV_per_atom": 49, "magnetic_order": "none"}, "notes_on_the_results": {"notes": ["In 10²¹ V/m², Vzz comes out as −0.46 (asymmetry 0.36) at Y2. That isn't given as a value, since it changes much with the k-points.", "At Y1, Ag1 and Ag2, a coarser mesh of k-points may change the gradient by up to a quarter, or by 0.04 × 10²¹ V/m² where it is small.", "Where the asymmetry is near 1, Vzz's sign and axis say little."]}, "run_times": {"this_property": ["r²SCAN single point with electric field gradients (12 atoms, 720 k-points): 13 s on 16 vCPUs (AMD EPYC).", "r²SCAN single point with electric field gradients (12 atoms, 324 k-points): 61 s on 4 vCPUs (Intel Xeon).", "Together these used 7.5 vCPU-minutes."]}}